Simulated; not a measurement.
{"formula": "Ca3ThPu2N6", "space_group": "C2/m", "property": "refractive index and optical absorption", "method": {"name": "r²SCAN by independent particles, moved to HSE06's gap, without excitons, local fields, phonons or spin–orbit coupling", "program": "dft", "known_error": "We have no test on magnets, and in our tests on 54 other crystals with direct gaps over 1.2 eV, it missed the refractive index measured below the gap by 3% on average."}, "notes": ["Spin–orbit coupling, which is left out, splits a partly filled f shell, and may change the gap and this spectrum markedly.", "The onsets share the error of HSE06's gap. We have no test on such magnets, and in our tests on four magnetic dioxides of actinides HSE06 missed the measured gap by 0.3 eV on average.", "Coordinates of k are in the reciprocal axes of the conventional cell.", "The remaining notes are on the crystal's structure and ground state.", "A partly filled 5f shell has several states in r²SCAN, and a calculation can end in one that is up to 0.1 eV per atom above the lowest, with another gap and another ranking of the magnetic orders.", "r²SCAN puts the filled 5f levels of plutonium too high and the empty ones too low, so the real gap may be much wider than r²SCAN's.", "r²SCAN can choose the wrong magnetic order, or give one to a crystal that really has none."], "caution": "Some of these results are doubtful; see the notes after them.", "values": {"refractive_index_at_long_wavelengths": 2.94, "electronic_permittivity": 8.63, "refractive_index_at_589_nm": 2.74, "refractive_index_at_589_nm_by_polarisation": {"at 37° from c": 2.35, "at 24° from a": 2.66, "along b": 3.23}, "birefringence_at_long_wavelengths": 0.662, "birefringence_at_589_nm": 0.875, "abbe_number": null, "onset_of_direct_absorption_at_1_per_μm_eV": 1.32, "onset_above_band_gap_eV": 0.0, "onset_of_direct_absorption_at_10_per_μm_eV": 1.4, "direct_absorption_at_589_nm_per_μm": 13, "efficiency_of_an_ideal_solar_cell_0.5_μm_thick_by_direct_absorption_percent": 33.5}, "structure": {"cell": {"a": 15.427, "b": 3.555, "c": 7.042, "beta": 102.56}, "sites": [["Ca", "2a", 0, 0, 0], ["Ca", "4i", 0.3316, 0, 0.6678], ["Th", "2c", 0, 0, 0.5], ["Pu", "4i", 0.3323, 0, 0.1628], ["N", "4i", 0.1647, 0, 0.6083], ["N", "4i", 0.174, 0, 0.0632], ["N", "4i", 0.4935, 0, 0.2577]], "relaxed_in": "r²SCAN", "starting_structure": "a calculated one from the Alexandria database"}, "ground_state": {"method": "r²SCAN", "program": "dft", "energy_above_hull_meV_per_atom": 13, "magnetic_order": "ferromagnetic", "kind_of_order_is_decided_in_this_method": false}, "notes_on_the_results": {"notes": ["Every transition is moved up by 0.89 eV, which makes the least direct gap 1.32 eV, as in HSE06. That is also its band gap.", "The transition across r²SCAN's least direct gap, at a point near k = (0.23, 0.41, 0.17), is weak: its Kane energy 2|p|²/m is 0.34 eV, as a mean over polarisations. No transition at that point up to 3.0 eV higher has a mean Kane energy of 1 eV. But absorption is strong just above that gap, so the transition across the least direct gap doesn't describe the edge.", "Some polarisation reaches 1 per μm at 1.32 eV, and at 1.45 eV all of them do, a spread of 0.12 eV. The first polarisation lies at 47° from a and the last at 32° from c, 88° apart.", "Up to 8 eV, the mean ε₂, smoothed by 0.1 eV, has peaks of 5.7 at 1.9 eV, 5.3 at 2.4 eV and 5.8 at 5.4 eV.", "Light of 589 nm lies above the direct gap, so the index there is the real part of a complex one, which we haven't tested and which can change fast with the wavelength. The mean index doesn't rise from 656 nm to 486, where it is 2.98 and 2.72, so it has no Abbe number.", "Sunlight (AM1.5G) offers 35.3 mA/cm² above the band gap of 1.32 eV, of which a film 500 nm thick on a mirror, with no reflection at its front, absorbs 35.3. With only the radiative loss of a perfect absorber with that gap, a film's efficiency would be 33.5%. That is as uncertain as the absorption near the edge.", "The shift exceeds the gap that it corrects, so the strength of the absorption near the edge is uncertain. Where that absorption is strong, the index is uncertain too, even at long wavelengths. In a magnet one shift for all transitions is crude, and those within an ion's own shell, which colour many such crystals, are missing. With Pu, spin–orbit coupling could lower the edge by anything from almost nothing to about 1.2 eV, and no value from this spectrum is corrected for that. If p, d or f levels of Pu form a band edge, spin–orbit coupling mixes them, which can brighten a weak or forbidden transition, though not one that parity forbids, and can shrink the spread between polarisations. r²SCAN misplaces the f levels of Pu, so the transitions from or to them are unreliable.", "The remaining notes are on the crystal's structure and ground state.", "The ground state's moments on plutonium are the spins alone, without the orbital moments that spin–orbit coupling brings. The real moments on plutonium, and their order, may be quite different, or they may vanish.", "The magnetic order is undecided, since the lowest states are too close to rank with confidence.", "The gap depends on the order: in r²SCAN and on the same k-points, another state, with opposed spins and no net moment, has a gap that is 0.25 eV wider."]}, "run_times": {"this_property": ["HSE06 single point with band energies, 2 runs (12 atoms, 36 k-points, bands at 7 k-points, spin-polarised): 3.4 to 5.1 min each on 16 vCPUs (Intel Xeon).", "PBEsol+U single point, 2 runs (12 atoms, 15 k-points, spin-polarised): 15 to 24 s each on 4 vCPUs (Intel Xeon).", "PBEsol+U search for the lowest filling of the orbitals (12 atoms, 15 k-points, spin-polarised, light settings): 76 s on 4 vCPUs (Intel Xeon).", "r²SCAN single point with independent-particle optics, 2 runs (12 atoms, 240 k-points, spin-polarised): 79 s (1 k-point for the optics, 66 empty bands) and 14 min (91 empty bands, k·p interpolation between the k-points) on 16 vCPUs (Intel Xeon).", "Together these used 6.6 vCPU-hours."]}}